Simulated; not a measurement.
{"film": "amorphous In–Ga–Zn oxide (In:Ga:Zn = 1:2:1)", "defect": "an oxygen vacancy", "method": "Plane-wave PAW DFT in VASP 6.6.1, with the potentials In_d, Ga_d_GW, Zn, O and H, at 450 eV, in a periodic amorphous cell of about 72 metal atoms, made self-consistent at the one k-point (¼, ¼, ¼). Each run begins with a rough one in PBEsol, which in a charged cell gives a BRMIX warning, as it starts from neutral atoms. Every run is a single point at a structure that r²SCAN relaxed in our DFT code, in a cell that a learned potential had quenched. A defect's structure is a minimum from a search about one site. It needn't be the lowest there, nor its charge the stable one. The cell has one defect for about 100 O, and a uniform background cancels any charge. Its O are matched to the perfect film's by the least movement, which also names any vacant site, and a distance from the defect is from the nearest of that site and its H. r²SCAN and LAK are meta-GGAs, and HSE06 is a screened hybrid. A shift is a core electron's binding energy, as XPS sees it, less its element's mean in the perfect cell. An initial-state shift has no hole, and is that of the depth of r²SCAN's 1s level, for the metals too. A shift with the hole comes from the cost in total energy of taking an electron from one atom's O 1s, In 3d, Ga 2p or Zn 2p shell and out of the cell, while the valence electrons relax, without spin, and the atoms and the other core electrons are held. That cost less the 1s level's depth is set against its mean over eight O, or two atoms of that metal, drawn at random from the perfect cell, and the difference is added to the initial-state shift. A defect's cell is aligned with the perfect one on the levels of the half of the atoms that lie furthest from the defect. The atoms described are any hydroxyl's O, the nearest metal to any H on metal and, where electrons are trapped, the nearby metal or pair of metals whose spheres gain most s electrons in r²SCAN. Beside an H, those must also match the metals that hold the electrons in our DFT code. If that leaves no O or no metal, the most changed one is added, which is that within 4 Å whose 1s level the defect moves most, up or down. In, Ga and Zn count as bonded to O within 2.65, 2.35 and 2.5 Å, and to H within 2.45, 2.2 and 2.25, and H to O within 1.3.", "film's_making": "The film is modelled by 8 cubic, periodic and stoichiometric cells of 171 atoms, with no surface and no hydrogen of their own. A learned potential cooled each from a melt, at 10 K/ps from 1,900 to 700 K, at no pressure. r²SCAN relaxed the cells to zero pressure, though a cube keeps a shear stress of about 1 GPa, and aged them: it put a vacancy (neutral, and +2) or a proton at each O, or a hydride beside each metal atom, relaxed, undid that and relaxed again, and kept any form that was over 0.04 eV lower with no O–O or metal–metal bond. A wider search can still find lower ones. A sputtered or ALD film isn't made so, and its structure may differ.", "known_errors": "An initial-state shift can have the wrong sign beside a defect: in our first 450 or so defects, r²SCAN's hole added 0.4 to 1.0 eV at a hydroxyl, and took 0.3 to 1.0 eV from a metal with trapped electrons, 0.2 ± 0.1 from a hydride's metal and 0.1 ± 0.2 from an O beside a vacancy. Beside a charged defect that was alone, with no free carriers, the shifts would be roughly 0.2 eV higher for each positive charge and lower for each negative one, which can be 100% of them, and that isn't added. The few drawn atoms leave the zero of the shifts with a hole unsure by about 0.04 eV, or 8% of a shift of 0.5 eV. In five defects' cells, a cutoff of 600 eV or four k-points moved r²SCAN's shifts by at most 0.01 eV, or 2% of their mean size. Between gases, such shifts were within about 5% of those of PySCF with all electrons, though each metal had only two or three gases. No larger cell was tried, and no second code has repeated a film.", "lab_check": "Against hydroxyls' measured O 1s shifts in eight crystalline hydroxides and oxyhydroxides, r²SCAN's were 14% (0.16 eV) off on average, mostly too small, which passes our bar of 25%. LAK's and HSE06's were 12% off. In amorphous InGaZnO₄, ZnGa₂O₄ and ZnAl₂O₄, seven separations of O 1s from a metal's line, less the same in that metal's own oxide, were 92% (0.23 eV) off in r²SCAN, which misses that bar, though the sources themselves scatter by 0.1 to 0.3 eV. The shifts of metal–metal bonds in GaSe and InSe had the right sign and were 33% too small, but are too few for a test. No shift at a vacancy or a hydride was checked.", "series": "XPS shifts: oxygen vacancies in amorphous In–Ga–Zn oxide (In:Ga:Zn = 1:2:1)", "cell": {"name": "cell 5, site 163", "atoms_with_no_defect": "In18 Ga36 Zn18 O99", "side_Å": 13.03, "film's_density_g/cm³": 5.66}, "charge": "+2", "metals_about_the_vacant_site_in_the_perfect_film": "InGaZn", "atoms_within_4_Å_of_the_defect_or_described_below,_by_their_numbers_in_this_cell,_xyz_in_Å": "the vacant site: 0.00 0.00 0.00; O 156: 1.77 1.42 -0.81; Zn 59: 0.54 2.48 0.24; O 113: -2.13 -0.43 -1.47; In 12: 2.01 -0.40 -1.84; Ga 42: -2.55 -1.28 0.16; O 114: -1.54 -2.71 0.64; O 111: 0.44 -1.11 -2.97; Ga 25: -1.06 -0.02 -3.03; Zn 61: 2.28 -2.07 1.07; O 140: -0.55 2.71 1.80; O 122: -2.87 -0.26 1.68; O 100: 3.16 -0.26 1.11; O 145: 2.52 -2.20 -0.96; O 141: -0.52 1.77 -3.07; Ga 26: 3.34 1.42 0.42; O 86: -0.66 3.60 -0.98; Zn 62: 0.57 -0.54 3.84; O 155: 1.29 1.22 3.52; Zn 57: -0.73 -3.11 2.34; O 169: 2.07 -1.58 3.04", "about_this_form": ["The perfect film here is a lower form of the cell, to which the search for this defect led, though the drawn atoms are the first form's."], "atoms": [{"line": "O 1s of atom 156", "is": "the most changed O within 4 Å", "neighbours_(and_how_many_O_each_metal_has)": "Zn at 1.94 Å (4 O), Ga at 1.99 Å (4 O), In at 2.10 Å (4 O), Zn at 2.11 Å (5 O)", "from_the_defect_Å": 2.41, "in_the_perfect_film": "Ga at 1.90 Å (4 O), Zn at 1.99 Å (4 O), Zn at 2.00 Å (5 O), In at 2.19 Å (5 O)", "moved_from_there_Å": 0.41, "initial-state_shift_in_r²SCAN_eV": 0.75, "of_which_the_change_from_the_perfect_film_eV": 0.65, "shift_with_the_hole_eV": {"r²SCAN": 0.5, "LAK": 0.5, "HSE06": 0.52}}, {"line": "Zn 2p of atom 59", "is": "the most changed metal within 4 Å", "neighbours": "O at 1.91, 1.94, 2.05 and 2.32 Å; nearest metal Ga at 3.00 Å", "from_the_defect_Å": 2.55, "in_the_perfect_film": "O at 1.93, 1.99, 2.01 and 2.08 Å; nearest metal In at 3.16 Å", "moved_from_there_Å": 0.67, "initial-state_shift_in_r²SCAN_eV": 0.71, "of_which_the_change_from_the_perfect_film_eV": 0.62, "shift_with_the_hole_eV": {"r²SCAN": 0.58, "LAK": 0.57, "HSE06": 0.59}}], "other_atoms_within_4_Å": {"columns": "the atom (and its neighbours), its distance from the defect in Å, its initial-state shift in r²SCAN, and the change in that from the perfect film, in eV", "rows": ["O 113 (Ga3) 2.62 0.90 0.24", "In 12 (4 O, was 5 O) 2.75 0.72 0.51", "Ga 42 (4 O) 2.85 0.70 0.56", "O 114 (Ga2Zn) 3.19 0.06 0.17", "O 111 (InGa2) 3.20 0.87 0.41", "Ga 25 (4 O) 3.21 0.57 0.17", "Zn 61 (5 O) 3.26 0.43 0.08", "O 140 (InGaZn) 3.30 0.07 0.13", "O 122 (InGa2) 3.34 0.39 0.19", "O 100 (Ga2Zn) 3.36 -0.37 0.12", "O 145 (InZn3) 3.48 0.93 0.32", "O 141 (Ga3) 3.58 0.30 -0.13", "Ga 26 (4 O) 3.65 0.16 0.40", "O 86 (Ga2Zn) 3.79 0.02 -0.09", "Zn 62 (4 O) 3.92 -0.32 -0.12", "O 155 (GaZn2) 3.94 -0.57 -0.01", "Zn 57 (4 O) 3.96 0.08 0.02", "O 169 (Ga2Zn2) 4.00 0.22 -0.06"]}, "initial-state_shifts_in_r²SCAN_of_the_cell's_98_O": {"mean_change_from_the_perfect_film_of_the_12_within_4_Å_eV": 0.16, "greatest_eV": {"here": 1.01, "at_the_same_sites_in_the_perfect_film": 0.9}, "number_over_+0.8_eV": {"here": 6, "at_the_same_sites_in_the_perfect_film": 2}}, "rough_addition_to_the_shifts_beside_the_defect_if_it_were_alone,_with_no_background_or_free_carriers,_as_a_point_charge_in_the_film's_calculated_static_permittivity_eV": 0.42, "mean_seconds_for_one_hole_on_16_vCPUs,_with_the_last_two_starting_from_r²SCAN's_orbitals": {"the start in PBEsol": 226, "r²SCAN": 336, "LAK": 362, "HSE06": 2524}, "run_times": ["r²SCAN ground state, with core levels and field gradients, in VASP, 2 runs (170 to 171 atoms): 688 to 1,218 s each on 16 vCPUs (AMD EPYC).", "single points with a core hole in r²SCAN, then LAK, then HSE06, in VASP, 2 runs (170 atoms): 3,426 to 3,472 s each on 16 vCPUs (AMD EPYC, Intel Xeon).", "LAK ground state, with core levels and field gradients, in VASP (170 atoms): 1,078 s on 16 vCPUs (AMD EPYC).", "HSE06 ground state, with core levels and field gradients, in VASP (170 atoms): 3,054 s on 16 vCPUs (Intel Xeon)."]}